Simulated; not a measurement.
{"formula": "Mo2Cr3B4", "space_group": "P2_1/c", "property": "altermagnetism and spin splitting", "method": {"name": "r²SCAN", "program": "dft", "known_error": "Its classing of a given order agreed with a second analysis for all 137 antiferromagnets in our tests, so it is as sure as the calculated order and structure."}, "notes": ["The remaining notes are on the crystal's structure and ground state.", "r²SCAN puts the magnetic metals Cr, Fe and Co too low in energy beside many of their compounds, so one that has been made can seem unstable, most of all where that element is among its competing phases."], "caution": "Some of these results are doubtful; see the notes after them.", "structure": {"cell": {"a": 5.646, "b": 5.679, "c": 5.584, "beta": 106.9}, "sites": [["Mo", "4e", 0.3036, 0.1715, 0.4148], ["Cr", "2a", 0, 0, 0], ["Cr", "4e", 0.2522, 0.6793, 0.2487], ["B", "4e", 0.0023, 0.1151, 0.616], ["B", "4e", 0.4244, 0.5342, 0.6184]], "relaxed_in": "r²SCAN", "starting_structure": "a guess, made by putting other elements into another crystal's structure, and relaxing or resizing it with learned potentials"}, "values": {"is_altermagnet": false, "largest_spin_moment_within_a_sphere_μB": 0.81, "best_other_order_less_best_altermagnet_meV_per_magnetic_atom": -1.8}, "ground_state": {"method": "r²SCAN", "program": "dft", "energy_above_hull_meV_per_atom": 11, "magnetic_order": "antiferromagnetic", "kind_of_order_is_decided_in_this_method": false}, "notes_on_the_results": {"notes": ["In the calculated order, spins are opposed in all of the Cr1–Cr1 pairs at 3.98 Å and in none at 5.58 Å. An element's sites are numbered as they come in the structure. The real crystal's pattern can be another.", "It isn't an altermagnet, since a translation takes one spin's atoms to the other's, which makes the two spins' bands the same at every k-point. Of the orders that were searched, the best altermagnet lies within 4 meV per magnetic atom of it, which is too close to rank. That compares the best order of each sort on the structure and k-points of the search's rougher runs, and so leaves out what each gains by relaxing.", "The remaining notes are on the crystal's structure and ground state.", "The magnetic order is undecided, since the lowest states are too close to rank with confidence. DFT often gives a metal weak moments that the real one lacks, so this one's may not be real."]}}